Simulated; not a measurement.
{"formula": "YPd8Pt4", "space_group": "I4/mmm", "property": "optical response and colour of a metal", "method": {"name": "r²SCAN", "program": "dft", "known_error": "In our tests on 21 metals, its reflectance near 633 nm missed the measured one by 4 percentage points in the median, but by 19 to 28 in copper, TiN and AuAl₂, and in an earlier test by 38 in VN."}, "notes": ["The spectrum is that of independent particles, without local fields or spin–orbit coupling. The free electrons' damping isn't calculated, but taken as 0.1 eV. The transitions between bands are smeared by 0.1 eV, and their lifetimes, which would smooth peaks and dips, are left out.", "A reflectance is a flat surface's at normal incidence, and the colour is that of its mirror reflection in daylight. They and ε are means over polarisations. The film is free-standing and has that mean ε, and the sunlight is AM1.5G. The sphere is far smaller than the wavelength, and a value for a range is a mean over photon energy. The dip is the lowest clear local minimum from 390 to 750 nm, and its place is only rough.", "The lowest plasmon is taken as the first energy at which ε₁ rises through zero with an ε₂ under 2, or under 5 if that zero is sharp. The strongest peak of energy loss can lie far higher. Over 8 eV ε₁ often grazes zero, so the plasmon can be many eV wide, and another zero could have counted. Its energy hasn't been tested against measurement."], "values": {"unscreened_plasma_energy_of_free_electrons_eV": 4.08, "least_unscreened_plasma_energy_over_polarisations_eV": 3.53, "polarisation_of_plasmon_and_onset": "along c", "lowest_plasmon_eV": 8.09, "interband_onset_eV": null, "reflectance_percent": {"450 nm": 58, "550 nm": 60, "633 nm": 64, "650 nm": 65}, "permittivity_at_633_nm": {"ε1": -9.4, "ε2": 19}, "dip_in_reflectance": {"wavelength_nm": 410, "reflectance_percent": 57}, "interband_ε2": {"0.5 eV": 125, "0.75 eV": 75, "1 eV": 53, "1.25 eV": 37, "1.5 eV": 26, "2 eV": 19, "3 eV": 14, "5 eV": 4.9}, "plasmonic_quality_−ε1/ε2_at_633_nm": 0.49, "colour_CIELAB": {"L*": 82, "a*": 2, "b*": 3, "C*": 4}, "sunlight_absorbed_by_an_opaque_piece_percent": 30, "daylight_through_a_10_nm_film_percent": 24, "width_of_hyperbolic_range_eV": 0.0, "absorption_of_a_small_sphere_in_water_um2_per_um3": {"400 to 700 nm": 15, "700 to 1350 nm": 3.5}, "mean_interband_ε2_from_800_to_2500_nm": 57}, "structure": {"cell": {"a": 9.025, "c": 5.265}, "sites": [["Y", "2a", 0, 0, 0], ["Pd", "8i", 0.3454, 0, 0], ["Pd", "8j", 0.2832, 0.5, 0], ["Pt", "8f", 0.25, 0.25, 0.25]], "relaxed_in": "r²SCAN", "starting_structure": "a calculated one from the Alexandria database"}, "ground_state": {"method": "r²SCAN", "program": "dft", "energy_above_hull_meV_per_atom": 55, "magnetic_order": "none"}, "notes_on_the_results": {"notes": ["The free electrons' plasma energy is 4.08 eV (3.5 across c and 5.0 along c). The plasmon is given for light polarised along c, where the crystal conducts best. With the transitions between bands, the lowest plasmon lies at 8.09 eV, where that polarisation's ε₁ rises through zero and ε₂, with the free electrons' part, is 1.7.", "For light polarised along c, the ε₂ of the transitions between bands is already over 1 at 0.3 eV, the lowest energy that is looked at, so no onset is given. A clear window, in which it stays under 1 just above the plasmon, is looked for only where the plasmon lies under 5 eV.", "The absorption of a small sphere of it in water has no strong, clear peak between 0.5 and 5 eV, but rises to 110 μm² per μm³ by 5 eV. The sphere's plasmon needs ε₁ near −3.5 and a small ε₂.", "From 7.41 eV to 8 eV, the highest that is looked at, ε₁ is negative for one polarisation and positive for another. But to count as hyperbolic it has to be larger in size than ε₂ in both, and no such range is 0.05 eV wide. Within that stretch it comes nearest at 7.91 eV, where ε is 0.25 + 2.3i across c and −0.21 + 1.8i along c."]}, "run_times": {"this_property": ["r²SCAN single point with independent-particle optics (13 atoms, 320 k-points, 80-point k-mesh for the optics, 246 bands, k·p interpolation between the k-points): 99 s on 4 vCPUs (AMD EPYC)."]}}